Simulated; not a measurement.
{"material": "TiH₂ on SiGe(001)", "family": "metallic compounds on silicon and germanium", "design": {"semiconductor": "SiGe", "face": "(001)", "contact": "TiH2"}, "name": "TiH₂ on SiGe(001)", "semiconductor": "SiGe", "semiconductor_face": "(001)", "contact": "TiH2", "contact_structure": "relaxed from COD 2310984", "contact_space_group": "I4/mmm", "spin": "none, so any magnetic order is left out", "terminating_element": null, "segregated_element": null, "method": "Periodic cells of alternating semiconductor and contact, each with two interfaces and its own orientation of the contact, which takes the strain. The learned potential PET-MAD chose each cell's endings and arrangement. Our DFT code then relaxed all but the semiconductor's middle in r²SCAN (PAW, 480 eV). A barrier joins r²SCAN's Fermi level to the bulk's HSE06 band edges through the electrostatic potential in that middle, with spin–orbit coupling in the valence edge. It and the interface energy are means of the cell's two interfaces. The interface energy is against the bulk semiconductor and the strained contact, whose strain energy is the learned potential's, at the chemical potentials given, which are in the middle of any range that is left free, and against the pure element for any added atoms. That with no reservoir has each cell at the potentials that favour it least, of those that the two crystals allow. A relaxation has settled once its forces are under 0.12 eV/Å and the next step promises under 0.03 eV, or once they are under 0.35 eV/Å and two steps have gained under 0.03 eV.", "check_against_measurements": {"summary": "This method failed its comparison with measurements on such contacts. Against published barriers of 12 compound contacts on Si and Ge, half of them sputtered nitrides and most with one reading, it was 0.30 eV off (root mean square). The difference between two contacts was 0.36 eV off, which is worse than the 0.26 eV of predicting none, and had the right sign in only 7 of 18 pairs that differ by 0.2 eV or more. Three of the nitrides, including the worst miss, had an amorphous layer at the interface, which the calculation lacks, but it fails without them too. SiGe and interface energies are unchecked. So these values are this method's, and aren't known to be a real contact's.", "properties": {}}, "notes": ["every interface is clean and at 0 K; the search lets the outer 3 to 4 Å of each crystal mix, which for a reactive metal can take up most or all of the contact, as that may be only 11 Å thick", "the search is short and can miss the lowest arrangement, and the barriers have no image lowering or band bending", "the k-mesh is shifted to leave out the zone's centre, so states at a band's very edge aren't sampled; a negative barrier means that the Fermi level lies in the band, and its size is rough", "VASP supplied the band edges' small steps from the k-mesh to the true extrema, and the spin–orbit shift", "SiGe is an ordered crystal, which stands for the alloy with equal parts"], "caution": "Some of these results are doubtful; see the notes after them.", "electron_barrier_eV": 0.5, "hole_barrier_eV": 0.53, "hse06_band_gap_eV": 1.03, "interface_energy_J_per_m2": 1.11, "interface_energy_with_no_reservoir_J_per_m2": 1.77, "values_are": "means over the cells", "cells_without_a_result": 0, "barrier_standard_error_eV": 0.07, "barrier_standard_error_is": "from the 0.14 eV by which such a contact's cells usually scatter", "chemical_potentials_against_the_elements_eV": {"Si": 0.01, "Ge": 0.01, "Ti": -0.83, "H": -0.41}, "cells": [{"contact_face": "(110)", "contact_strains_percent": [5.1, -3.0], "area_angstrom2": 76.9, "formula": "H80Ge40Si40Ti51", "electron_barrier_eV": 0.49, "hole_barrier_eV": 0.54, "interface_energy_J_per_m2": 1.08, "rough_electron_barriers_at_the_semiconductors_upper_and_lower_faces_from_the_field_in_its_middle_eV": [0.27, 0.71], "depth_of_the_deepest_atom_whose_bonding_differs_from_the_bulks_angstrom": 5.7, "k_mesh": [4, 4, 1], "largest_force_eV_per_angstrom": 0.149, "relaxation_settled": true, "thickest_mixed_layer_angstrom": 2.3, "contact_atoms": 131, "contact_atoms_over_3.6_angstrom_from_the_semiconductors": 79, "structure_from_the_learned_potential": {"lattice_angstrom": [[3.921, 7.841, 0.0], [-7.841, 3.921, 0.0], [0.05, 3.419, 35.015]], "species": ["Ti", "Ti", "Ti", "Ti", "Ti", "Ti", "Ti", "Ti", "H", "H", "H", "H", "H", "H", "H", "H", "H", "H", "H", "H", "H", "H", "H", "H", "Ti", "Ti", "Ti", "Ti", "Ti", "Ti", "Ti", "Ti", "Ge", "Si", "Si", "Ge", "Ge", "Ge", "Ge", "Ti", "Si", "Si", "Si", "Si", "Si", "Ge", "Ge", "Ge", "Ge", "Ge", "Si", "Si", "Si", "Si", "Si", "Ge", "Ge", "Ge", "Ge", "Ge", "Si", "Si", "Si", "Si", "Si", "Ge", "Ge", "Ge", "Ge", "Ge", "Si", "Si", "Si", "Si", "Si", "Ge", "Ge", "Ge", "Ge", "Ge", "Si", "Si", "Si", "Si", "Si", "Ge", "Ge", "Ge", "Ge", "Ge", "Si", "Si", "Si", "Si", "Si", "Si", "Ge", "Ge", "Ge", "Ge", "Ge", "Si", "Si", "Si", "Si", "Ti", "Ti", "Ge", "Ge", "Ge", "Ge", "Ge", "Si", "Si", "Si", "Ti", "Ti", "Ti", "Ti", "Ti", "Ti", "Ti", "Ti", "H", "H", "H", "H", "H", "H", "H", "H", "H", "H", "H", "H", "H", "H", "H", "H", "Ti", "Ti", "Ti", "Ti", "Ti", "Ti", "Ti", "Ti", "H", "H", "H", "H", "H", "H", "H", "H", "H", "H", "H", "H", "H", "H", "H", "H", "Ti", "Ti", "Ti", "Ti", "Ti", "Ti", "Ti", "Ti", "H", "H", "H", "H", "H", "H", "H", "H", "H", "H", "H", "H", "H", "H", "H", "H", "Ti", "Ti", "Ti", "Ti", "Ti", "Ti", "Ti", "Ti", "H", "H", "H", "H", "H", "H", "H", "H", "H", "H", "H", "H", "H", "H", "H", "H"], "cartesian_positions_angstrom": [[-0.797, 1.091, -14.772], [-1.817, 4.066, -14.801], [-5.749, 6.026, -14.746], [1.173, 5.101, -14.738], [-2.83, 7.038, -14.712], [0.135, 7.994, -14.728], [-4.829, 3.018, -14.722], [-3.787, 9.921, -14.639], [-3.288, 3.502, -13.717], [-1.263, 2.605, -13.703], [-0.355, 4.624, -13.688], [-2.343, 5.515, -13.661], [-5.382, 4.495, -13.638], [1.696, 3.625, -13.619], [1.683, 8.388, -13.649], [0.645, 1.591, -13.58], [-1.381, 7.599, -13.582], [-4.311, 6.536, -13.569], [0.721, 6.572, -13.576], [-0.429, 9.41, -13.559], [3.577, 7.503, -13.541], [-2.325, 10.365, -13.456], [-3.308, 8.451, -13.462], [2.587, 5.561, -13.463], [-3.861, 4.924, -12.625], [0.193, 3.194, -12.578], [-0.845, 6.1, -12.592], [-2.738, 2.041, -12.638], [-6.758, 4.03, -12.361], [-4.792, 7.967, -12.323], [2.164, 7.086, -12.297], [-1.865, 8.911, -12.184], [-2.802, 6.584, -11.013], [-0.695, 1.507, -10.986], [0.161, 8.022, -10.988], [-5.803, 5.99, -10.938], [-4.386, 3.065, -10.819], [0.639, 5.106, -10.752], [-3.868, 9.909, -10.608], [-1.88, 3.949, -10.507], [-2.429, 1.509, -9.451], [-1.954, 9.906, -9.185], [2.138, 5.75, -9.049], [-2.849, 5.943, -8.733], [-5.235, 5.891, -8.663], [-1.989, 3.794, -7.798], [1.938, 7.756, -7.688], [-1.974, 7.925, -7.67], [-5.89, 3.887, -7.591], [-5.817, 7.856, -7.506], [-0.012, 7.825, -6.277], [-3.886, 3.872, -6.265], [-3.863, 7.887, -6.18], [-0.032, 0.005, -6.263], [-0.047, 3.929, -6.291], [-3.921, 1.96, -4.852], [-3.921, 5.881, -4.852], [-3.921, 9.802, -4.852], [0.0, 1.96, -4.852], [0.0, 5.881, -4.852], [1.96, 5.881, -3.465], [-1.96, 1.96, -3.465], [-1.96, 5.881, -3.465], [-1.96, 9.802, -3.465], [-5.881, 5.881, -3.465], [1.96, 7.841, -2.079], [-1.96, 3.921, -2.079], [-1.96, 7.841, -2.079], [-5.881, 3.921, -2.079], [1.96, 3.921, -2.079], [-3.921, 7.841, -0.693], [0.0, 0.0, -0.693], [0.0, 3.921, -0.693], [0.0, 7.841, -0.693], [-3.921, 3.921, -0.693], [-3.921, 9.802, 0.693], [0.0, 1.96, 0.693], [0.0, 5.881, 0.693], [-3.921, 1.96, 0.693], [-3.921, 5.881, 0.693], [-1.96, 5.881, 2.079], [-1.96, 9.802, 2.079], [-5.881, 5.881, 2.079], [1.96, 5.881, 2.079], [-1.96, 1.96, 2.079], [-1.96, 7.841, 3.465], [-5.881, 3.921, 3.465], [1.96, 3.921, 3.465], [1.96, 7.841, 3.465], [-1.96, 3.921, 3.465], [0.0, 3.921, 4.852], [0.0, 7.841, 4.852], [-3.921, 3.921, 4.852], [-3.921, 7.841, 4.852], [0.0, 0.0, 4.852], [2.087, 9.495, 7.619], [-0.054, 5.821, 6.295], [-3.928, 1.994, 6.147], [-3.905, 5.92, 6.245], [-3.986, 9.751, 6.302], [0.062, 1.946, 6.223], [-2.053, 6.421, 7.704], [-5.859, 5.912, 7.656], [1.963, 5.886, 7.889], [-2.282, 9.012, 7.903], [0.16, 7.862, 7.856], [-4.17, 2.771, 8.562], [1.537, 3.793, 9.226], [-1.746, 2.886, 9.67], [2.856, 7.673, 9.426], [-5.744, 4.56, 9.616], [-3.666, 8.229, 9.766], [-2.555, 5.52, 9.842], [-0.12, 6.554, 9.941], [-0.938, 8.926, 10.1], [0.191, 1.658, 11.119], [-3.775, 3.561, 11.211], [-2.846, 10.417, 11.062], [-4.698, 6.438, 11.294], [2.158, 5.58, 11.143], [-0.67, 4.535, 11.346], [1.178, 8.474, 11.319], [-1.889, 7.373, 11.696], [-6.22, 6.001, 12.353], [-7.198, 4.062, 12.263], [-5.289, 3.045, 12.321], [-1.222, 1.151, 12.355], [-2.25, 4.044, 12.411], [-3.253, 2.118, 12.426], [-4.242, 4.982, 12.431], [-5.217, 7.988, 12.358], [-0.24, 3.028, 12.394], [-4.245, 9.95, 12.343], [0.787, 5.052, 12.438], [1.659, 6.98, 12.407], [-2.355, 9.035, 12.463], [-1.245, 5.875, 12.607], [-0.27, 7.948, 12.545], [-3.421, 6.912, 12.612], [-5.755, 4.513, 13.502], [1.2, 3.538, 13.534], [-1.744, 2.57, 13.543], [3.141, 7.498, 13.482], [-0.819, 9.475, 13.558], [-3.804, 8.505, 13.59], [-2.795, 5.444, 13.648], [0.246, 6.48, 13.648], [0.708, 4.983, 14.702], [-6.189, 5.982, 14.653], [-3.277, 6.987, 14.699], [-2.247, 3.99, 14.709], [-1.273, 1.1, 14.654], [-4.245, 9.981, 14.674], [-5.233, 3.086, 14.664], [-0.304, 7.989, 14.695], [-5.227, 7.958, 14.703], [-4.304, 4.996, 14.686], [-1.282, 5.989, 14.718], [-0.276, 3.058, 14.666], [-7.185, 4.043, 14.653], [-2.29, 8.96, 14.685], [-3.237, 2.091, 14.66], [1.719, 7.01, 14.693], [0.187, 1.584, 15.78], [-2.769, 10.432, 15.792], [-3.755, 3.542, 15.795], [1.179, 8.473, 15.791], [2.158, 5.524, 15.813], [-4.742, 6.482, 15.803], [-1.788, 7.486, 15.806], [-0.778, 4.514, 15.809], [-0.292, 3.044, 16.919], [-7.171, 4.051, 16.92], [-4.244, 5.012, 16.924], [-3.239, 2.09, 16.923], [1.673, 7.004, 16.921], [-5.211, 7.959, 16.928], [-2.276, 8.96, 16.925], [-1.28, 6.002, 16.921], [-6.2, 5.99, 16.924], [-5.222, 3.074, 16.923], [-2.267, 4.032, 16.918], [-1.272, 1.107, 16.919], [-4.22, 9.936, 16.935], [-3.262, 6.981, 16.925], [-0.301, 7.984, 16.919], [0.689, 5.02, 16.932], [3.137, 7.492, 18.055], [-3.749, 8.456, 18.052], [-0.798, 9.46, 18.043], [0.202, 6.512, 18.034], [1.165, 3.533, 18.051], [-5.718, 4.533, 18.057], [-2.764, 5.503, 18.035], [-1.758, 2.572, 18.043], [-1.238, 1.126, 19.175], [-4.228, 9.937, 19.169], [-5.219, 3.075, 19.179], [-0.264, 7.998, 19.149], [0.701, 5.029, 19.138], [-6.234, 5.98, 19.184], [-3.281, 6.963, 19.157], [-2.251, 4.038, 19.158], [-7.179, 4.069, 19.195], [-2.278, 8.984, 19.157], [-3.236, 2.114, 19.156], [1.668, 7.015, 19.17], [-5.216, 7.945, 19.177], [-4.237, 5.013, 19.156], [-1.27, 5.991, 19.133], [-0.285, 3.017, 19.18]]}, "structure_relaxed_in_r2scan": {"lattice_angstrom": [[3.921, 7.841, 0.0], [-7.841, 3.921, 0.0], [0.048, 3.402, 35.004]], "species": ["Ti", "Ti", "Ti", "Ti", "Ti", "Ti", "Ti", "Ti", "H", "H", "H", "H", "H", "H", "H", "H", "H", "H", "H", "H", "H", "H", "H", "H", "Ti", "Ti", "Ti", "Ti", "Ti", "Ti", "Ti", "Ti", "Ge", "Si", "Si", "Ge", "Ge", "Ge", "Ge", "Ti", "Si", "Si", "Si", "Si", "Si", "Ge", "Ge", "Ge", "Ge", "Ge", "Si", "Si", "Si", "Si", "Si", "Ge", "Ge", "Ge", "Ge", "Ge", "Si", "Si", "Si", "Si", "Si", "Ge", "Ge", "Ge", "Ge", "Ge", "Si", "Si", "Si", "Si", "Si", "Ge", "Ge", "Ge", "Ge", "Ge", "Si", "Si", "Si", "Si", "Si", "Ge", "Ge", "Ge", "Ge", "Ge", "Si", "Si", "Si", "Si", "Si", "Si", "Ge", "Ge", "Ge", "Ge", "Ge", "Si", "Si", "Si", "Si", "Ti", "Ti", "Ge", "Ge", "Ge", "Ge", "Ge", "Si", "Si", "Si", "Ti", "Ti", "Ti", "Ti", "Ti", "Ti", "Ti", "Ti", "H", "H", "H", "H", "H", "H", "H", "H", "H", "H", "H", "H", "H", "H", "H", "H", "Ti", "Ti", "Ti", "Ti", "Ti", "Ti", "Ti", "Ti", "H", "H", "H", "H", "H", "H", "H", "H", "H", "H", "H", "H", "H", "H", "H", "H", "Ti", "Ti", "Ti", "Ti", "Ti", "Ti", "Ti", "Ti", "H", "H", "H", "H", "H", "H", "H", "H", "H", "H", "H", "H", "H", "H", "H", "H", "Ti", "Ti", "Ti", "Ti", "Ti", "Ti", "Ti", "Ti", "H", "H", "H", "H", "H", "H", "H", "H", "H", "H", "H", "H", "H", "H", "H", "H"], "cartesian_positions_angstrom": [[-0.784, 1.106, -14.768], [-1.803, 4.111, -14.759], [-5.745, 6.04, -14.724], [1.163, 5.11, -14.727], [-2.847, 7.06, -14.702], [0.128, 8.02, -14.718], [-4.835, 3.056, -14.737], [-3.792, 9.935, -14.638], [-3.31, 3.561, -13.723], [-1.263, 2.623, -13.702], [-0.338, 4.642, -13.627], [-2.334, 5.564, -13.625], [-5.377, 4.499, -13.611], [1.671, 3.643, -13.603], [1.679, 8.412, -13.659], [0.646, 1.596, -13.578], [-1.394, 7.624, -13.577], [-4.306, 6.553, -13.561], [0.708, 6.588, -13.589], [-0.468, 9.438, -13.58], [3.566, 7.497, -13.546], [-2.339, 10.381, -13.479], [-3.321, 8.479, -13.465], [2.586, 5.563, -13.486], [-3.874, 4.946, -12.62], [0.19, 3.165, -12.558], [-0.828, 6.178, -12.564], [-2.781, 2.073, -12.73], [-6.777, 3.995, -12.359], [-4.806, 8.002, -12.328], [2.146, 7.072, -12.341], [-1.884, 8.962, -12.192], [-2.802, 6.624, -11.003], [-0.856, 1.444, -11.037], [0.253, 8.194, -10.92], [-5.805, 5.972, -10.947], [-4.352, 3.032, -10.834], [0.668, 5.115, -10.799], [-3.904, 9.926, -10.606], [-1.871, 3.972, -10.623], [-2.343, 1.648, -9.256], [-1.952, 9.841, -9.207], [2.1, 5.795, -9.03], [-2.862, 5.919, -8.737], [-5.249, 5.889, -8.66], [-1.991, 3.794, -7.784], [1.943, 7.784, -7.618], [-1.977, 7.887, -7.657], [-5.903, 3.856, -7.62], [-5.819, 7.868, -7.509], [-0.021, 7.821, -6.249], [-3.911, 3.871, -6.265], [-3.871, 7.887, -6.173], [-0.013, -0.006, -6.237], [-0.038, 3.928, -6.286], [-3.921, 1.96, -4.852], [-3.921, 5.881, -4.852], [-3.921, 9.802, -4.852], [0.0, 1.96, -4.852], [0.0, 5.881, -4.852], [1.96, 5.881, -3.465], [-1.96, 1.96, -3.465], [-1.96, 5.881, -3.465], [-1.96, 9.802, -3.465], [-5.881, 5.881, -3.465], [1.96, 7.841, -2.079], [-1.96, 3.921, -2.079], [-1.96, 7.841, -2.079], [-5.881, 3.921, -2.079], [1.96, 3.921, -2.079], [-3.921, 7.841, -0.693], [0.0, 0.0, -0.693], [0.0, 3.921, -0.693], [0.0, 7.841, -0.693], [-3.921, 3.921, -0.693], [-3.921, 9.802, 0.693], [0.0, 1.96, 0.693], [0.0, 5.881, 0.693], [-3.921, 1.96, 0.693], [-3.921, 5.881, 0.693], [-1.96, 5.881, 2.079], [-1.96, 9.802, 2.079], [-5.881, 5.881, 2.079], [1.96, 5.881, 2.079], [-1.96, 1.96, 2.079], [-1.96, 7.841, 3.465], [-5.881, 3.921, 3.465], [1.96, 3.921, 3.465], [1.96, 7.841, 3.465], [-1.96, 3.921, 3.465], [0.0, 3.921, 4.852], [0.0, 7.841, 4.852], [-3.921, 3.921, 4.852], [-3.921, 7.841, 4.852], [0.0, 0.0, 4.852], [1.989, 9.659, 7.516], [-0.039, 5.836, 6.274], [-3.915, 2.014, 6.123], [-3.898, 5.916, 6.264], [-3.962, 9.748, 6.287], [0.046, 1.954, 6.236], [-2.022, 6.441, 7.702], [-5.876, 5.901, 7.69], [1.959, 5.809, 7.785], [-2.291, 8.964, 7.893], [0.211, 7.892, 7.858], [-4.261, 2.824, 8.518], [1.573, 3.83, 9.22], [-1.812, 2.84, 9.686], [2.577, 7.514, 9.486], [-5.879, 4.478, 9.625], [-3.615, 8.248, 9.824], [-2.528, 5.478, 9.826], [0.024, 6.562, 9.965], [-0.861, 8.958, 10.125], [0.112, 1.619, 11.122], [-3.808, 3.53, 11.194], [-2.902, 10.392, 11.145], [-4.71, 6.348, 11.254], [2.189, 5.465, 11.298], [-0.63, 4.497, 11.319], [1.21, 8.437, 11.455], [-1.847, 7.339, 11.696], [-6.237, 5.962, 12.344], [-7.218, 4.047, 12.308], [-5.288, 3.028, 12.346], [-1.22, 1.138, 12.425], [-2.255, 4.008, 12.395], [-3.254, 2.12, 12.45], [-4.249, 4.945, 12.416], [-5.195, 7.87, 12.405], [-0.261, 3.007, 12.4], [-4.235, 9.909, 12.43], [0.763, 4.995, 12.487], [1.68, 6.925, 12.475], [-2.344, 8.968, 12.493], [-1.225, 5.846, 12.589], [-0.273, 7.918, 12.6], [-3.392, 6.871, 12.552], [-5.748, 4.502, 13.502], [1.189, 3.48, 13.548], [-1.752, 2.582, 13.564], [3.155, 7.487, 13.541], [-0.823, 9.459, 13.577], [-3.784, 8.418, 13.618], [-2.782, 5.42, 13.616], [0.235, 6.449, 13.677], [0.711, 4.955, 14.714], [-6.184, 5.956, 14.675], [-3.26, 6.94, 14.723], [-2.247, 4.004, 14.716], [-1.271, 1.104, 14.678], [-4.225, 9.931, 14.684], [-5.229, 3.076, 14.671], [-0.299, 7.974, 14.72], [-5.23, 7.923, 14.711], [-4.286, 4.99, 14.678], [-1.291, 5.973, 14.729], [-0.285, 3.049, 14.688], [-7.168, 4.044, 14.673], [-2.286, 8.94, 14.702], [-3.242, 2.088, 14.677], [1.707, 6.995, 14.715], [0.191, 1.586, 15.805], [-2.76, 10.421, 15.801], [-3.749, 3.552, 15.796], [1.18, 8.48, 15.811], [2.168, 5.504, 15.821], [-4.73, 6.452, 15.824], [-1.778, 7.472, 15.823], [-0.775, 4.515, 15.828], [-0.293, 3.048, 16.933], [-7.168, 4.044, 16.927], [-4.23, 5.005, 16.943], [-3.242, 2.099, 16.93], [1.677, 6.998, 16.922], [-5.203, 7.946, 16.934], [-2.267, 8.954, 16.932], [-1.27, 6.004, 16.937], [-6.195, 5.988, 16.938], [-5.217, 3.074, 16.923], [-2.269, 4.042, 16.925], [-1.274, 1.115, 16.93], [-4.218, 9.933, 16.935], [-3.253, 6.977, 16.934], [-0.3, 7.99, 16.931], [0.694, 5.024, 16.939], [3.135, 7.491, 18.052], [-3.739, 8.453, 18.05], [-0.799, 9.467, 18.05], [0.213, 6.524, 18.042], [1.17, 3.54, 18.052], [-5.714, 4.527, 18.062], [-2.748, 5.515, 18.049], [-1.766, 2.585, 18.048], [-1.255, 1.126, 19.174], [-4.233, 9.934, 19.165], [-5.227, 3.08, 19.183], [-0.271, 8.001, 19.155], [0.704, 5.036, 19.142], [-6.237, 5.98, 19.181], [-3.262, 6.983, 19.16], [-2.254, 4.045, 19.159], [-7.181, 4.069, 19.19], [-2.279, 8.986, 19.162], [-3.238, 2.116, 19.161], [1.671, 7.011, 19.172], [-5.215, 7.961, 19.166], [-4.238, 5.021, 19.153], [-1.26, 6.014, 19.147], [-0.287, 3.025, 19.174]]}}, {"contact_face": "(101)", "contact_strains_percent": [3.2, -1.5], "area_angstrom2": 76.9, "formula": "H82Ge45Si45Ti45", "electron_barrier_eV": 0.57, "hole_barrier_eV": 0.47, "interface_energy_J_per_m2": 1.15, "k_mesh": [6, 2, 1], "largest_force_eV_per_angstrom": 0.095, "relaxation_settled": true, "thickest_mixed_layer_angstrom": 0.0, "contact_atoms": 127, "contact_atoms_over_3.6_angstrom_from_the_semiconductors": 81, "structure_from_the_learned_potential": {"lattice_angstrom": [[3.921, 3.921, 0.0], [-11.762, 7.841, 0.0], [0.406, -1.012, 37.57]], "species": ["Ti", "Ti", "Ti", "Ti", "Ti", "Ti", "Ti", "Ti", "Ti", "H", "H", "H", "H", "H", "H", "H", "H", "H", "H", "H", "H", "H", "H", "H", "H", "H", "H", "Ti", "Ti", "Ti", "Ti", "Ti", "Ti", "Ti", "Ti", "Ti", "H", "H", "H", "H", "Si", "Si", "Si", "Si", "Si", "Ge", "Ge", "Ge", "Ge", "Ge", "Si", "Si", "Si", "Si", "Si", "Ge", "Ge", "Ge", "Ge", "Ge", "Si", "Si", "Si", "Si", "Si", "Ge", "Ge", "Ge", "Ge", "Ge", "Si", "Si", "Si", "Si", "Si", "Ge", "Ge", "Ge", "Ge", "Ge", "Si", "Si", "Si", "Si", "Si", "Ge", "Ge", "Ge", "Ge", "Ge", "Si", "Si", "Si", "Si", "Si", "Ge", "Ge", "Ge", "Ge", "Ge", "Si", "Si", "Si", "Si", "Si", "Ge", "Ge", "Ge", "Ge", "Ge", "Si", "Si", "Si", "Si", "Si", "Ge", "Ge", "Ge", "Ge", "Ge", "Si", "Si", "Si", "Si", "Si", "Ge", "Ge", "Ge", "Ge", "Ge", "H", "H", "H", "H", "H", "Ti", "Ti", "H", "Ti", "Ti", "Ti", "Ti", "Ti", "Ti", "Ti", "H", "H", "H", "H", "H", "H", "H", "H", "H", "H", "H", "H", "H", "H", "H", "H", "H", "H", "Ti", "Ti", "Ti", "Ti", "Ti", "Ti", "Ti", "Ti", "Ti", "H", "H", "H", "H", "H", "H", "H", "H", "H", "H", "H", "H", "H", "H", "H", "H", "H", "H", "Ti", "Ti", "Ti", "Ti", "Ti", "Ti", "Ti", "Ti", "Ti", "H", "H", "H", "H", "H", "H", "H", "H", "H", "H", "H", "H", "H", "H", "H", "H", "H", "H"], "cartesian_positions_angstrom": [[-7.902, 8.776, -16.22], [-3.551, 4.418, -16.207], [-4.816, 9.623, -16.23], [-0.459, 5.265, -16.149], [-5.72, 6.541, -16.171], [-10.977, 7.881, -16.112], [-2.704, 7.439, -16.144], [-1.38, 2.176, -16.067], [1.65, 3.072, -16.031], [-6.124, 8.328, -15.674], [-1.782, 3.98, -15.624], [-9.171, 7.463, -15.583], [-0.914, 7.043, -15.562], [-8.329, 10.498, -15.476], [-3.974, 6.146, -15.484], [-7.018, 5.275, -15.474], [0.368, 1.77, -15.377], [1.258, 4.831, -15.361], [-3.543, 4.433, -14.345], [-7.854, 8.721, -14.339], [-4.78, 9.65, -14.302], [-0.399, 5.344, -14.207], [-10.971, 7.887, -14.199], [-5.712, 6.531, -14.244], [-2.73, 7.482, -14.211], [-1.38, 2.219, -14.12], [1.682, 3.119, -14.083], [-6.063, 8.343, -13.81], [-1.767, 4.077, -13.768], [-9.168, 7.478, -13.72], [-0.924, 7.118, -13.697], [-8.254, 10.415, -13.563], [-7.041, 5.304, -13.521], [0.386, 1.791, -13.439], [-3.94, 6.107, -13.512], [1.274, 4.869, -13.392], [-6.456, 10.049, -13.064], [-2.134, 5.802, -13.038], [-9.582, 9.149, -12.918], [-5.306, 4.846, -12.903], [-7.348, 7.783, -11.741], [-4.666, 7.858, -11.732], [-3.134, 3.783, -11.703], [3.158, 4.111, -11.674], [-0.478, 3.8, -11.63], [-7.901, 9.841, -10.504], [-3.913, 5.845, -10.497], [-7.798, 5.838, -10.43], [0.058, 5.828, -10.392], [-0.026, 1.928, -10.255], [-5.907, 9.884, -9.118], [-1.969, 5.98, -9.081], [-5.842, 5.804, -9.048], [-9.77, 9.775, -9.007], [-1.991, 1.93, -8.907], [-5.884, 7.857, -7.729], [-1.978, 3.984, -7.655], [-9.789, 7.832, -7.617], [-1.949, 7.844, -7.586], [1.957, 3.876, -7.578], [0.012, -0.005, -6.226], [-3.951, 7.847, -6.261], [-7.812, 7.839, -6.259], [-0.024, 3.921, -6.238], [-3.908, 3.929, -6.226], [0.0, 1.96, -4.852], [-7.841, 5.881, -4.852], [-7.841, 9.802, -4.852], [0.0, 5.881, -4.852], [-3.921, 5.881, -4.852], [-5.881, 9.802, -3.465], [-1.96, 5.881, -3.465], [-5.881, 5.881, -3.465], [1.96, 1.96, -3.465], [-1.96, 1.96, -3.465], [-9.802, 7.841, -2.079], [-5.881, 3.921, -2.079], [-5.881, 7.841, -2.079], [1.96, 3.921, -2.079], [-1.96, 3.921, -2.079], [-3.921, 7.841, -0.693], [0.0, 3.921, -0.693], [-3.921, 3.921, -0.693], [-7.841, 7.841, -0.693], [0.0, 0.0, -0.693], [-7.841, 5.881, 0.693], [0.0, 5.881, 0.693], [-3.921, 5.881, 0.693], [-7.841, 9.802, 0.693], [0.0, 1.96, 0.693], [-1.96, 5.881, 2.079], [1.96, 1.96, 2.079], [-1.96, 1.96, 2.079], [-5.881, 5.881, 2.079], [-5.881, 9.802, 2.079], [-5.881, 3.921, 3.465], [1.96, 3.921, 3.465], [-1.96, 3.921, 3.465], [-5.881, 7.841, 3.465], [-9.802, 7.841, 3.465], [0.0, 3.921, 4.852], [-7.841, 7.841, 4.852], [0.0, 0.0, 4.852], [-3.921, 3.921, 4.852], [-3.921, 7.841, 4.852], [0.001, 5.872, 6.231], [-7.876, 9.807, 6.267], [0.042, 1.947, 6.258], [-3.913, 5.88, 6.227], [-7.854, 5.892, 6.236], [-1.944, 1.895, 7.592], [-5.876, 5.941, 7.597], [-5.902, 9.82, 7.625], [-1.96, 5.842, 7.62], [1.959, 1.965, 7.752], [-5.904, 3.953, 8.892], [-1.934, 3.814, 8.966], [-5.877, 7.892, 9.027], [-9.795, 7.78, 9.102], [1.92, 3.98, 9.128], [-3.941, 3.852, 10.243], [-3.879, 7.88, 10.359], [-7.788, 7.752, 10.483], [-0.007, 0.02, 10.504], [-0.102, 3.96, 10.532], [-3.652, 5.808, 11.515], [-8.221, 9.753, 11.715], [-0.848, 6.028, 11.666], [-7.155, 5.777, 11.801], [0.173, 1.982, 11.89], [1.165, 5.339, 13.138], [-6.234, 8.986, 13.144], [-9.456, 8.017, 13.132], [-2.008, 4.423, 13.237], [3.244, 3.303, 13.428], [-0.204, 4.05, 13.64], [-7.628, 7.708, 13.61], [-4.116, 6.819, 13.57], [-5.37, 5.476, 13.722], [-3.259, 3.131, 13.792], [-2.382, 6.223, 13.819], [-6.728, 10.681, 13.852], [-9.774, 9.76, 13.825], [-4.56, 8.551, 13.869], [-1.146, 1.043, 14.01], [-2.72, 8.087, 14.348], [-5.905, 7.208, 14.357], [-8.848, 6.41, 14.416], [-1.494, 2.834, 14.468], [-3.688, 4.924, 14.421], [1.473, 3.645, 14.481], [-0.618, 5.779, 14.453], [-8.024, 9.37, 14.486], [-11.091, 8.52, 14.516], [-0.206, 4.109, 15.661], [-7.59, 7.676, 15.618], [-5.402, 5.486, 15.649], [-3.251, 3.241, 15.694], [-6.732, 10.694, 15.742], [-2.387, 6.311, 15.72], [-4.524, 8.543, 15.729], [1.982, 1.96, 15.758], [-1.078, 1.079, 15.856], [-0.619, 5.869, 16.333], [-5.851, 7.248, 16.307], [-8.862, 6.396, 16.329], [-2.757, 8.101, 16.31], [-1.494, 2.863, 16.38], [-3.676, 5.018, 16.343], [1.52, 3.703, 16.411], [-8.01, 9.395, 16.373], [0.694, 0.678, 16.428], [-7.107, 5.945, 16.93], [-9.297, 8.12, 17.008], [0.248, 2.426, 17.041], [-1.917, 4.612, 16.975], [-4.076, 6.808, 16.933], [-6.234, 9.008, 16.955], [3.307, 3.303, 17.038], [1.133, 5.481, 16.998], [-4.943, 3.722, 16.956], [-5.803, 7.263, 18.216], [-8.002, 9.424, 18.286], [1.574, 3.732, 18.318], [-0.586, 5.924, 18.253], [-2.76, 8.116, 18.219], [-8.854, 6.394, 18.242], [0.698, 0.691, 18.329], [-1.459, 2.873, 18.288], [-3.637, 5.058, 18.246], [-4.052, 6.826, 18.841], [-6.223, 9.025, 18.856], [3.325, 3.321, 18.952], [1.17, 5.507, 18.898], [-4.935, 3.768, 18.862], [-7.088, 5.967, 18.834], [-9.296, 8.137, 18.917], [0.282, 2.446, 18.956], [-1.876, 4.647, 18.878], [-5.338, 5.535, 19.479], [-7.512, 7.724, 19.461], [2.041, 2.034, 19.601], [-0.124, 4.218, 19.522], [-2.301, 6.403, 19.502], [-4.458, 8.592, 19.447], [-6.659, 10.76, 19.54], [-1.007, 1.159, 19.581], [-3.171, 3.356, 19.473], [-4.034, 6.832, 20.751], [-6.19, 9.052, 20.761], [3.34, 3.332, 20.868], [1.217, 5.542, 20.807], [-4.919, 3.776, 20.769], [-7.058, 5.99, 20.742], [-9.286, 8.164, 20.825], [0.318, 2.46, 20.859], [-1.829, 4.683, 20.78]]}, "structure_relaxed_in_r2scan": {"lattice_angstrom": [[3.921, 3.921, 0.0], [-11.762, 7.841, 0.0], [0.506, -0.755, 37.47]], "species": ["Ti", "Ti", "Ti", "Ti", "Ti", "Ti", "Ti", "Ti", "Ti", "H", "H", "H", "H", "H", "H", "H", "H", "H", "H", "H", "H", "H", "H", "H", "H", "H", "H", "Ti", "Ti", "Ti", "Ti", "Ti", "Ti", "Ti", "Ti", "Ti", "H", "H", "H", "H", "Si", "Si", "Si", "Si", "Si", "Ge", "Ge", "Ge", "Ge", "Ge", "Si", "Si", "Si", "Si", "Si", "Ge", "Ge", "Ge", "Ge", "Ge", "Si", "Si", "Si", "Si", "Si", "Ge", "Ge", "Ge", "Ge", "Ge", "Si", "Si", "Si", "Si", "Si", "Ge", "Ge", "Ge", "Ge", "Ge", "Si", "Si", "Si", "Si", "Si", "Ge", "Ge", "Ge", "Ge", "Ge", "Si", "Si", "Si", "Si", "Si", "Ge", "Ge", "Ge", "Ge", "Ge", "Si", "Si", "Si", "Si", "Si", "Ge", "Ge", "Ge", "Ge", "Ge", "Si", "Si", "Si", "Si", "Si", "Ge", "Ge", "Ge", "Ge", "Ge", "Si", "Si", "Si", "Si", "Si", "Ge", "Ge", "Ge", "Ge", "Ge", "H", "H", "H", "H", "H", "Ti", "Ti", "H", "Ti", "Ti", "Ti", "Ti", "Ti", "Ti", "Ti", "H", "H", "H", "H", "H", "H", "H", "H", "H", "H", "H", "H", "H", "H", "H", "H", "H", "H", "Ti", "Ti", "Ti", "Ti", "Ti", "Ti", "Ti", "Ti", "Ti", "H", "H", "H", "H", "H", "H", "H", "H", "H", "H", "H", "H", "H", "H", "H", "H", "H", "H", "Ti", "Ti", "Ti", "Ti", "Ti", "Ti", "Ti", "Ti", "Ti", "H", "H", "H", "H", "H", "H", "H", "H", "H", "H", "H", "H", "H", "H", "H", "H", "H", "H"], "cartesian_positions_angstrom": [[-7.941, 8.696, -16.18], [-3.593, 4.345, -16.173], [-4.85, 9.543, -16.184], [-0.497, 5.202, -16.131], [-5.758, 6.453, -16.121], [-11.012, 7.805, -16.076], [-2.743, 7.355, -16.09], [-1.403, 2.116, -16.053], [1.604, 3.0, -16.003], [-6.162, 8.245, -15.631], [-1.821, 3.916, -15.598], [-9.22, 7.395, -15.558], [-0.962, 6.976, -15.534], [-8.378, 10.431, -15.451], [-4.02, 6.068, -15.439], [-7.057, 5.21, -15.428], [0.322, 1.714, -15.35], [1.226, 4.787, -15.353], [-3.594, 4.389, -14.313], [-7.877, 8.685, -14.297], [-4.819, 9.67, -14.25], [-0.466, 5.354, -14.183], [-11.048, 7.882, -14.164], [-5.747, 6.534, -14.18], [-2.81, 7.476, -14.146], [-1.413, 2.23, -14.093], [1.645, 3.124, -14.052], [-6.061, 8.356, -13.79], [-1.81, 4.08, -13.767], [-9.251, 7.498, -13.723], [-1.02, 7.12, -13.696], [-8.284, 10.387, -13.553], [-7.103, 5.327, -13.444], [0.34, 1.81, -13.395], [-3.968, 6.063, -13.44], [1.221, 4.911, -13.393], [-6.498, 10.054, -13.023], [-2.172, 5.786, -12.954], [-9.638, 9.147, -12.875], [-5.366, 4.825, -12.824], [-7.289, 7.776, -11.723], [-4.668, 7.866, -11.714], [-3.148, 3.797, -11.702], [3.067, 4.124, -11.69], [-0.483, 3.826, -11.648], [-7.928, 9.85, -10.505], [-3.932, 5.859, -10.47], [-7.78, 5.818, -10.4], [0.07, 5.834, -10.366], [-0.032, 1.928, -10.279], [-5.911, 9.884, -9.113], [-1.97, 5.972, -9.06], [-5.84, 5.805, -9.004], [-9.782, 9.776, -8.993], [-1.974, 1.93, -8.893], [-5.882, 7.864, -7.723], [-1.974, 3.977, -7.649], [-9.793, 7.829, -7.608], [-1.947, 7.838, -7.57], [1.963, 3.879, -7.572], [0.011, -0.008, -6.222], [-3.948, 7.847, -6.255], [-7.812, 7.84, -6.258], [-0.019, 3.923, -6.236], [-3.905, 3.926, -6.222], [0.0, 1.96, -4.852], [-7.841, 5.881, -4.852], [-7.841, 9.802, -4.852], [0.0, 5.881, -4.852], [-3.921, 5.881, -4.852], [-5.881, 9.802, -3.465], [-1.96, 5.881, -3.465], [-5.881, 5.881, -3.465], [1.96, 1.96, -3.465], [-1.96, 1.96, -3.465], [-9.802, 7.841, -2.079], [-5.881, 3.921, -2.079], [-5.881, 7.841, -2.079], [1.96, 3.921, -2.079], [-1.96, 3.921, -2.079], [-3.921, 7.841, -0.693], [0.0, 3.921, -0.693], [-3.921, 3.921, -0.693], [-7.841, 7.841, -0.693], [0.0, 0.0, -0.693], [-7.841, 5.881, 0.693], [0.0, 5.881, 0.693], [-3.921, 5.881, 0.693], [-7.841, 9.802, 0.693], [0.0, 1.96, 0.693], [-1.96, 5.881, 2.079], [1.96, 1.96, 2.079], [-1.96, 1.96, 2.079], [-5.881, 5.881, 2.079], [-5.881, 9.802, 2.079], [-5.881, 3.921, 3.465], [1.96, 3.921, 3.465], [-1.96, 3.921, 3.465], [-5.881, 7.841, 3.465], [-9.802, 7.841, 3.465], [0.0, 3.921, 4.852], [-7.841, 7.841, 4.852], [0.0, 0.0, 4.852], [-3.921, 3.921, 4.852], [-3.921, 7.841, 4.852], [-0.005, 5.87, 6.225], [-7.882, 9.804, 6.259], [0.047, 1.941, 6.248], [-3.926, 5.876, 6.227], [-7.855, 5.887, 6.238], [-1.939, 1.89, 7.561], [-5.885, 5.917, 7.608], [-5.912, 9.797, 7.609], [-1.968, 5.83, 7.608], [1.958, 1.951, 7.744], [-5.915, 3.918, 8.906], [-1.92, 3.8, 8.94], [-5.888, 7.878, 9.03], [-9.804, 7.754, 9.087], [1.921, 3.979, 9.108], [-3.916, 3.814, 10.216], [-3.895, 7.865, 10.371], [-7.81, 7.716, 10.477], [-0.006, 0.036, 10.493], [-0.095, 3.987, 10.501], [-3.772, 5.761, 11.504], [-8.386, 9.73, 11.65], [-0.871, 6.034, 11.66], [-7.17, 5.755, 11.85], [0.326, 2.031, 11.87], [1.157, 5.387, 13.077], [-6.238, 9.001, 13.095], [-9.481, 8.03, 13.143], [-2.002, 4.473, 13.178], [3.207, 3.322, 13.384], [-0.211, 4.099, 13.624], [-7.651, 7.742, 13.616], [-4.15, 6.889, 13.355], [-5.387, 5.509, 13.72], [-3.309, 3.214, 13.71], [-2.396, 6.268, 13.763], [-6.777, 10.685, 13.856], [-9.779, 9.765, 13.882], [-4.608, 8.547, 13.952], [-1.169, 1.07, 13.99], [-2.754, 8.113, 14.35], [-5.926, 7.226, 14.364], [-8.885, 6.427, 14.403], [-1.51, 2.867, 14.396], [-3.698, 4.98, 14.388], [1.468, 3.674, 14.44], [-0.644, 5.861, 14.407], [-8.03, 9.39, 14.497], [-11.118, 8.537, 14.503], [-0.207, 4.17, 15.629], [-7.588, 7.705, 15.634], [-5.417, 5.508, 15.654], [-3.246, 3.314, 15.63], [-6.728, 10.732, 15.74], [-2.373, 6.359, 15.675], [-4.527, 8.57, 15.772], [1.978, 2.002, 15.786], [-1.082, 1.124, 15.818], [-0.605, 5.935, 16.28], [-5.842, 7.274, 16.327], [-8.866, 6.428, 16.318], [-2.758, 8.124, 16.322], [-1.497, 2.911, 16.323], [-3.67, 5.075, 16.307], [1.522, 3.755, 16.398], [-8.007, 9.437, 16.383], [0.685, 0.709, 16.417], [-7.111, 5.978, 16.918], [-9.299, 8.164, 16.976], [0.247, 2.478, 16.991], [-1.903, 4.671, 16.904], [-4.065, 6.847, 16.933], [-6.231, 9.044, 16.946], [3.308, 3.355, 17.021], [1.14, 5.543, 16.955], [-4.928, 3.782, 16.918], [-5.766, 7.348, 18.216], [-7.97, 9.521, 18.27], [1.613, 3.835, 18.281], [-0.551, 6.025, 18.197], [-2.734, 8.2, 18.21], [-8.826, 6.478, 18.221], [0.729, 0.79, 18.3], [-1.432, 2.97, 18.227], [-3.608, 5.148, 18.201], [-4.009, 6.91, 18.836], [-6.19, 9.12, 18.832], [3.366, 3.423, 18.932], [1.209, 5.608, 18.85], [-4.893, 3.864, 18.825], [-7.051, 6.056, 18.812], [-9.256, 8.236, 18.878], [0.32, 2.557, 18.896], [-1.837, 4.75, 18.808], [-5.3, 5.634, 19.448], [-7.475, 7.824, 19.422], [2.077, 2.149, 19.545], [-0.09, 4.337, 19.459], [-2.25, 6.507, 19.46], [-4.426, 8.689, 19.414], [-6.618, 10.871, 19.495], [-0.964, 1.282, 19.517], [-3.126, 3.464, 19.419], [-3.974, 6.999, 20.729], [-6.136, 9.216, 20.723], [3.404, 3.516, 20.829], [1.278, 5.721, 20.745], [-4.867, 3.945, 20.726], [-6.996, 6.155, 20.707], [-9.229, 8.339, 20.775], [0.382, 2.652, 20.793], [-1.778, 4.853, 20.716]]}}, {"contact_face": "(101)", "contact_strains_percent": [2.9, -2.9], "area_angstrom2": 92.2, "formula": "H101Ge54Si54Ti55", "electron_barrier_eV": 0.51, "hole_barrier_eV": 0.52, "interface_energy_J_per_m2": 1.01, "k_mesh": [4, 2, 1], "largest_force_eV_per_angstrom": 0.099, "relaxation_settled": true, "thickest_mixed_layer_angstrom": 0.0, "contact_atoms": 156, "contact_atoms_over_3.6_angstrom_from_the_semiconductors": 99, "structure_from_the_learned_potential": {"lattice_angstrom": [[7.841, 0.0, 0.0], [0.0, 11.762, 0.0], [3.761, 4.515, 37.729]], "species": ["Ti", "Ti", "Ti", "Ti", "Ti", "Ti", "Ti", "Ti", "Ti", "Ti", "Ti", "H", "H", "H", "H", "H", "H", "H", "H", "H", "H", "H", "H", "H", "H", "H", "H", "H", "H", "H", "H", "H", "H", "Ti", "Ti", "Ti", "Ti", "Ti", "Ti", "Ti", "Ti", "Ti", "Ti", "Ti", "H", "H", "H", "H", "H", "H", "H", "Si", "Si", "Si", "Si", "Si", "Si", "Ge", "Ge", "Ge", "Ge", "Ge", "Ge", "Si", "Si", "Si", "Si", "Si", "Si", "Ge", "Ge", "Ge", "Ge", "Ge", "Ge", "Si", "Si", "Si", "Si", "Si", "Si", "Ge", "Ge", "Ge", "Ge", "Ge", "Ge", "Si", "Si", "Si", "Si", "Si", "Si", "Ge", "Ge", "Ge", "Ge", "Ge", "Ge", "Si", "Si", "Si", "Si", "Si", "Si", "Ge", "Ge", "Ge", "Ge", "Ge", "Ge", "Si", "Si", "Si", "Si", "Si", "Si", "Ge", "Ge", "Ge", "Ge", "Ge", "Ge", "Si", "Si", "Si", "Si", "Si", "Si", "Ge", "Ge", "Ge", "Ge", "Ge", "Ge", "Si", "Si", "Si", "Si", "Si", "Si", "Ge", "Ge", "Ge", "Ge", "Ge", "Ge", "Si", "Si", "Si", "Si", "Si", "Si", "Ge", "Ge", "Ge", "Ge", "Ge", "Ge", "H", "H", "H", "H", "H", "H", "Ti", "Ti", "Ti", "Ti", "Ti", "Ti", "Ti", "Ti", "Ti", "Ti", "Ti", "H", "H", "H", "H", "H", "H", "H", "H", "H", "H", "H", "H", "H", "H", "H", "H", "H", "H", "H", "H", "H", "H", "Ti", "Ti", "Ti", "Ti", "Ti", "Ti", "Ti", "Ti", "Ti", "Ti", "Ti", "H", "H", "H", "H", "H", "H", "H", "H", "H", "H", "H", "H", "H", "H", "H", "H", "H", "H", "H", "H", "H", "H", "Ti", "Ti", "Ti", "Ti", "Ti", "Ti", "Ti", "Ti", "Ti", "Ti", "Ti", "H", "H", "H", "H", "H", "H", "H", "H", "H", "H", "H", "H", "H", "H", "H", "H", "H", "H", "H", "H", "H", "H"], "cartesian_positions_angstrom": [[0.7, 6.511, -16.347], [1.346, 9.735, -16.32], [7.807, 3.315, -16.306], [5.651, 5.463, -16.308], [4.241, 10.783, -16.301], [3.564, 7.591, -16.303], [4.932, 2.239, -16.273], [2.087, 1.21, -16.26], [6.385, 8.693, -16.247], [2.844, 4.396, -16.224], [7.1, 0.114, -16.212], [2.492, 11.169, -15.75], [1.812, 7.956, -15.737], [6.069, 3.685, -15.699], [6.809, 6.897, -15.694], [5.336, 0.45, -15.603], [1.084, 4.745, -15.624], [0.356, 1.568, -15.567], [4.648, 9.032, -15.571], [3.219, 2.622, -15.538], [3.95, 5.835, -15.555], [7.493, 10.105, -15.517], [0.687, 6.507, -14.456], [7.775, 3.327, -14.425], [3.592, 7.574, -14.42], [1.272, 9.705, -14.404], [4.163, 10.767, -14.393], [5.609, 5.494, -14.395], [4.872, 2.194, -14.341], [2.036, 1.244, -14.327], [6.389, 8.716, -14.296], [2.859, 4.372, -14.277], [7.083, 0.082, -14.256], [2.362, 11.186, -13.895], [1.85, 7.928, -13.847], [6.809, 6.921, -13.842], [6.033, 3.675, -13.8], [5.3, 0.396, -13.726], [1.058, 4.726, -13.727], [0.271, 1.625, -13.631], [3.202, 2.611, -13.609], [4.622, 9.019, -13.636], [3.943, 5.853, -13.572], [7.492, 10.074, -13.513], [7.175, 5.193, -13.352], [2.856, 9.474, -13.312], [2.162, 6.135, -13.137], [6.35, 1.868, -13.07], [5.178, 7.266, -13.005], [1.49, 3.018, -12.971], [5.735, 10.461, -12.901], [0.937, 11.703, -11.771], [4.598, 3.974, -11.738], [3.444, 0.074, -11.723], [0.509, 7.903, -11.72], [3.15, 7.866, -11.622], [7.29, 3.867, -11.603], [0.079, 1.878, -10.44], [3.9, 2.033, -10.429], [3.891, 5.898, -10.422], [7.82, 5.906, -10.414], [0.068, 9.853, -10.41], [3.902, 9.833, -10.402], [5.9, 9.805, -9.085], [5.908, 1.863, -9.098], [1.935, 5.807, -9.025], [5.862, 5.966, -9.035], [1.976, 2.043, -8.995], [1.986, 9.814, -8.96], [5.883, 3.903, -7.72], [1.967, 7.806, -7.64], [5.869, 11.73, -7.637], [5.894, 7.884, -7.622], [1.972, 0.043, -7.622], [1.941, 3.931, -7.561], [3.921, 0.002, -6.234], [3.948, 3.918, -6.253], [3.922, 7.844, -6.243], [-0.003, 0.004, -6.247], [-0.044, 3.922, -6.242], [0.013, 7.841, -6.239], [3.921, 1.96, -4.852], [3.921, 5.881, -4.852], [3.921, 9.802, -4.852], [0.0, 1.96, -4.852], [0.0, 5.881, -4.852], [0.0, 9.802, -4.852], [5.881, 9.802, -3.465], [5.881, 1.96, -3.465], [5.881, 5.881, -3.465], [1.96, 9.802, -3.465], [1.96, 1.96, -3.465], [1.96, 5.881, -3.465], [5.881, 0.0, -2.079], [5.881, 3.921, -2.079], [5.881, 7.841, -2.079], [1.96, 0.0, -2.079], [1.96, 3.921, -2.079], [1.96, 7.841, -2.079], [0.0, 7.841, -0.693], [0.0, 0.0, -0.693], [0.0, 3.921, -0.693], [3.921, 7.841, -0.693], [3.921, 0.0, -0.693], [3.921, 3.921, -0.693], [0.0, 9.802, 0.693], [0.0, 1.96, 0.693], [0.0, 5.881, 0.693], [3.921, 9.802, 0.693], [3.921, 1.96, 0.693], [3.921, 5.881, 0.693], [1.96, 5.881, 2.079], [1.96, 9.802, 2.079], [1.96, 1.96, 2.079], [5.881, 5.881, 2.079], [5.881, 9.802, 2.079], [5.881, 1.96, 2.079], [1.96, 7.841, 3.465], [1.96, 0.0, 3.465], [1.96, 3.921, 3.465], [5.881, 7.841, 3.465], [5.881, 0.0, 3.465], [5.881, 3.921, 3.465], [3.921, 3.921, 4.852], [3.921, 7.841, 4.852], [3.921, 0.0, 4.852], [7.841, 3.921, 4.852], [7.841, 7.841, 4.852], [7.841, 0.0, 4.852], [3.919, 5.879, 6.243], [3.909, 9.799, 6.25], [3.944, 1.961, 6.234], [7.834, 5.877, 6.24], [7.856, 9.8, 6.238], [7.824, 1.963, 6.253], [1.978, 1.974, 7.592], [5.892, 9.754, 7.61], [1.951, 5.832, 7.627], [5.877, 5.911, 7.642], [1.951, 9.834, 7.668], [5.868, 1.963, 7.682], [1.932, 7.804, 8.961], [5.894, 11.679, 8.991], [5.828, 3.981, 9.036], [1.986, 0.091, 9.037], [1.946, 3.865, 9.037], [5.913, 7.848, 9.079], [3.874, 7.835, 10.37], [7.835, 0.043, 10.406], [7.8, 3.887, 10.404], [3.969, 11.721, 10.423], [3.878, 3.936, 10.472], [0.056, 7.772, 10.468], [0.627, 9.833, 11.597], [4.391, 1.905, 11.724], [3.483, 9.748, 11.722], [7.219, 1.98, 11.738], [3.6, 5.978, 11.807], [0.014, 5.765, 11.817], [5.924, 7.464, 13.024], [2.316, 3.098, 13.055], [6.514, 10.581, 13.056], [1.635, 11.708, 13.142], [5.201, 4.159, 13.19], [0.915, 8.385, 13.375], [0.589, 3.534, 13.662], [4.206, 7.798, 13.676], [7.707, 0.235, 13.683], [7.009, 8.84, 13.763], [6.179, 5.718, 13.765], [4.844, 10.987, 13.768], [1.42, 6.666, 13.82], [3.475, 4.468, 13.835], [2.679, 1.385, 13.822], [1.98, 9.913, 13.849], [5.655, 2.462, 13.888], [0.913, 1.742, 14.36], [5.239, 9.243, 14.378], [5.964, 0.644, 14.376], [1.709, 4.888, 14.414], [7.461, 7.038, 14.418], [6.749, 3.929, 14.423], [2.506, 8.119, 14.43], [3.136, 11.37, 14.433], [4.466, 6.024, 14.447], [0.25, 10.279, 14.472], [3.883, 2.726, 14.506], [0.548, 3.499, 15.614], [7.672, 0.273, 15.627], [4.127, 7.767, 15.638], [6.977, 8.844, 15.664], [4.815, 10.967, 15.661], [6.259, 5.653, 15.683], [1.271, 6.689, 15.706], [2.684, 1.362, 15.706], [3.404, 4.547, 15.733], [1.97, 9.899, 15.744], [5.544, 2.433, 15.765], [0.924, 1.724, 16.301], [5.227, 9.195, 16.308], [5.946, 0.64, 16.318], [1.658, 4.914, 16.341], [4.516, 6.004, 16.345], [7.375, 7.079, 16.347], [6.678, 3.878, 16.354], [0.232, 10.282, 16.357], [2.404, 8.123, 16.357], [3.091, 11.345, 16.355], [3.803, 2.79, 16.394], [0.656, 8.506, 16.999], [5.633, 7.439, 16.992], [2.777, 6.347, 17.001], [1.346, 11.728, 16.985], [6.328, 10.631, 16.976], [3.506, 9.572, 16.979], [2.045, 3.142, 16.998], [7.048, 2.088, 16.978], [4.213, 1.008, 16.987], [7.776, 5.313, 16.994], [4.931, 4.235, 17.012], [0.166, 10.289, 18.259], [5.154, 9.212, 18.228], [2.291, 8.138, 18.262], [0.872, 1.738, 18.227], [5.856, 0.655, 18.233], [3.005, 11.352, 18.254], [1.577, 4.935, 18.257], [6.564, 3.876, 18.26], [3.715, 2.811, 18.287], [7.288, 7.083, 18.259], [4.436, 6.018, 18.261], [1.276, 11.737, 18.89], [6.265, 10.65, 18.879], [3.409, 9.578, 18.876], [1.976, 3.175, 18.91], [6.968, 2.098, 18.874], [4.116, 1.032, 18.889], [2.689, 6.369, 18.907], [7.678, 5.313, 18.903], [4.827, 4.255, 18.914], [0.554, 8.519, 18.904], [5.554, 7.458, 18.902], [1.676, 9.958, 19.521], [6.661, 8.891, 19.572], [3.809, 7.81, 19.526], [2.382, 1.407, 19.56], [7.373, 0.33, 19.519], [4.529, 11.016, 19.494], [3.087, 4.608, 19.587], [0.235, 3.533, 19.53], [5.235, 2.469, 19.516], [0.954, 6.745, 19.549], [5.946, 5.687, 19.557], [1.218, 11.758, 20.794], [6.214, 10.658, 20.788], [3.32, 9.598, 20.779], [1.915, 3.204, 20.827], [6.875, 2.108, 20.784], [4.017, 1.036, 20.789], [2.603, 6.38, 20.816], [7.585, 5.315, 20.811], [4.734, 4.279, 20.814], [0.472, 8.525, 20.809], [5.484, 7.492, 20.817]]}, "structure_relaxed_in_r2scan": {"lattice_angstrom": [[7.841, 0.0, 0.0], [0.0, 11.762, 0.0], [3.742, 4.538, 37.734]], "species": ["Ti", "Ti", "Ti", "Ti", "Ti", "Ti", "Ti", "Ti", "Ti", "Ti", "Ti", "H", "H", "H", "H", "H", "H", "H", "H", "H", "H", "H", "H", "H", "H", "H", "H", "H", "H", "H", "H", "H", "H", "Ti", "Ti", "Ti", "Ti", "Ti", "Ti", "Ti", "Ti", "Ti", "Ti", "Ti", "H", "H", "H", "H", "H", "H", "H", "Si", "Si", "Si", "Si", "Si", "Si", "Ge", "Ge", "Ge", "Ge", "Ge", "Ge", "Si", "Si", "Si", "Si", "Si", "Si", "Ge", "Ge", "Ge", "Ge", "Ge", "Ge", "Si", "Si", "Si", "Si", "Si", "Si", "Ge", "Ge", "Ge", "Ge", "Ge", "Ge", "Si", "Si", "Si", "Si", "Si", "Si", "Ge", "Ge", "Ge", "Ge", "Ge", "Ge", "Si", "Si", "Si", "Si", "Si", "Si", "Ge", "Ge", "Ge", "Ge", "Ge", "Ge", "Si", "Si", "Si", "Si", "Si", "Si", "Ge", "Ge", "Ge", "Ge", "Ge", "Ge", "Si", "Si", "Si", "Si", "Si", "Si", "Ge", "Ge", "Ge", "Ge", "Ge", "Ge", "Si", "Si", "Si", "Si", "Si", "Si", "Ge", "Ge", "Ge", "Ge", "Ge", "Ge", "Si", "Si", "Si", "Si", "Si", "Si", "Ge", "Ge", "Ge", "Ge", "Ge", "Ge", "H", "H", "H", "H", "H", "H", "Ti", "Ti", "Ti", "Ti", "Ti", "Ti", "Ti", "Ti", "Ti", "Ti", "Ti", "H", "H", "H", "H", "H", "H", "H", "H", "H", "H", "H", "H", "H", "H", "H", "H", "H", "H", "H", "H", "H", "H", "Ti", "Ti", "Ti", "Ti", "Ti", "Ti", "Ti", "Ti", "Ti", "Ti", "Ti", "H", "H", "H", "H", "H", "H", "H", "H", "H", "H", "H", "H", "H", "H", "H", "H", "H", "H", "H", "H", "H", "H", "Ti", "Ti", "Ti", "Ti", "Ti", "Ti", "Ti", "Ti", "Ti", "Ti", "Ti", "H", "H", "H", "H", "H", "H", "H", "H", "H", "H", "H", "H", "H", "H", "H", "H", "H", "H", "H", "H", "H", "H"], "cartesian_positions_angstrom": [[0.696, 6.5, -16.32], [1.357, 9.721, -16.325], [7.825, 3.306, -16.311], [5.654, 5.453, -16.32], [4.253, 10.78, -16.298], [3.575, 7.581, -16.298], [4.95, 2.23, -16.297], [2.103, 1.185, -16.273], [6.398, 8.667, -16.258], [2.851, 4.379, -16.232], [7.129, 0.101, -16.219], [2.507, 11.151, -15.728], [1.834, 7.949, -15.719], [6.086, 3.674, -15.703], [6.808, 6.883, -15.677], [5.375, 0.451, -15.619], [1.114, 4.735, -15.609], [0.384, 1.568, -15.575], [4.677, 9.028, -15.582], [3.234, 2.608, -15.572], [3.962, 5.824, -15.57], [7.506, 10.09, -15.544], [0.674, 6.528, -14.416], [7.766, 3.362, -14.426], [3.591, 7.592, -14.415], [1.285, 9.704, -14.38], [4.149, 10.802, -14.385], [5.605, 5.498, -14.387], [4.882, 2.224, -14.354], [2.029, 1.236, -14.321], [6.377, 8.7, -14.292], [2.847, 4.385, -14.274], [7.097, 0.109, -14.265], [2.33, 11.197, -13.886], [1.865, 7.944, -13.846], [6.777, 6.914, -13.823], [6.014, 3.717, -13.82], [5.317, 0.45, -13.757], [1.06, 4.753, -13.706], [0.255, 1.655, -13.638], [3.196, 2.607, -13.645], [4.61, 9.048, -13.634], [3.936, 5.863, -13.569], [7.475, 10.085, -13.532], [7.16, 5.186, -13.268], [2.853, 9.483, -13.227], [2.17, 6.158, -13.089], [6.354, 1.893, -13.061], [5.168, 7.295, -12.957], [1.517, 3.032, -12.938], [5.74, 10.504, -12.905], [0.891, 11.707, -11.787], [4.57, 3.957, -11.778], [3.403, 0.066, -11.721], [0.472, 7.938, -11.77], [3.12, 7.844, -11.625], [7.212, 3.804, -11.601], [0.081, 1.857, -10.412], [3.886, 2.039, -10.418], [3.9, 5.88, -10.438], [7.829, 5.895, -10.467], [0.058, 9.868, -10.419], [3.911, 9.828, -10.415], [5.896, 9.801, -9.057], [5.898, 1.852, -9.08], [1.939, 5.806, -9.036], [5.874, 5.949, -9.05], [1.974, 2.035, -8.966], [1.983, 9.811, -8.972], [5.886, 3.9, -7.73], [1.966, 7.805, -7.658], [5.857, 11.729, -7.62], [5.902, 7.863, -7.626], [1.968, 0.03, -7.622], [1.939, 3.938, -7.559], [3.912, -0.002, -6.227], [3.948, 3.919, -6.257], [3.923, 7.841, -6.252], [-0.004, 0.001, -6.246], [-0.044, 3.924, -6.241], [0.018, 7.838, -6.242], [3.921, 1.96, -4.852], [3.921, 5.881, -4.852], [3.921, 9.802, -4.852], [0.0, 1.96, -4.852], [0.0, 5.881, -4.852], [0.0, 9.802, -4.852], [5.881, 9.802, -3.465], [5.881, 1.96, -3.465], [5.881, 5.881, -3.465], [1.96, 9.802, -3.465], [1.96, 1.96, -3.465], [1.96, 5.881, -3.465], [5.881, 0.0, -2.079], [5.881, 3.921, -2.079], [5.881, 7.841, -2.079], [1.96, 0.0, -2.079], [1.96, 3.921, -2.079], [1.96, 7.841, -2.079], [0.0, 7.841, -0.693], [0.0, 0.0, -0.693], [0.0, 3.921, -0.693], [3.921, 7.841, -0.693], [3.921, 0.0, -0.693], [3.921, 3.921, -0.693], [0.0, 9.802, 0.693], [0.0, 1.96, 0.693], [0.0, 5.881, 0.693], [3.921, 9.802, 0.693], [3.921, 1.96, 0.693], [3.921, 5.881, 0.693], [1.96, 5.881, 2.079], [1.96, 9.802, 2.079], [1.96, 1.96, 2.079], [5.881, 5.881, 2.079], [5.881, 9.802, 2.079], [5.881, 1.96, 2.079], [1.96, 7.841, 3.465], [1.96, 0.0, 3.465], [1.96, 3.921, 3.465], [5.881, 7.841, 3.465], [5.881, 0.0, 3.465], [5.881, 3.921, 3.465], [3.921, 3.921, 4.852], [3.921, 7.841, 4.852], [3.921, 0.0, 4.852], [7.841, 3.921, 4.852], [7.841, 7.841, 4.852], [7.841, 0.0, 4.852], [3.918, 5.881, 6.249], [3.904, 9.799, 6.251], [3.947, 1.964, 6.231], [7.835, 5.878, 6.241], [7.858, 9.798, 6.236], [7.828, 1.966, 6.256], [1.987, 1.977, 7.59], [5.892, 9.751, 7.6], [1.95, 5.849, 7.632], [5.881, 5.897, 7.644], [1.949, 9.836, 7.673], [5.869, 1.975, 7.678], [1.926, 7.822, 8.989], [5.901, 11.69, 8.962], [5.837, 3.976, 9.071], [1.985, 0.089, 9.046], [1.944, 3.877, 9.03], [5.899, 7.837, 9.072], [3.876, 7.831, 10.387], [7.821, 0.063, 10.386], [7.828, 3.891, 10.433], [3.993, 11.706, 10.402], [3.859, 3.925, 10.477], [0.031, 7.788, 10.48], [0.651, 9.881, 11.595], [4.44, 1.892, 11.732], [3.598, 9.743, 11.779], [7.219, 1.969, 11.773], [3.515, 5.978, 11.826], [0.038, 5.787, 11.866], [5.909, 7.418, 13.021], [2.304, 3.061, 13.044], [6.516, 10.575, 13.026], [1.643, 11.719, 13.104], [5.205, 4.124, 13.166], [0.934, 8.356, 13.287], [0.588, 3.485, 13.662], [4.211, 7.797, 13.68], [7.737, 0.206, 13.705], [7.018, 8.819, 13.742], [6.156, 5.663, 13.778], [4.858, 11.013, 13.752], [1.47, 6.677, 13.883], [3.5, 4.437, 13.833], [2.665, 1.372, 13.849], [1.97, 9.91, 13.81], [5.68, 2.429, 13.896], [0.91, 1.723, 14.365], [5.255, 9.25, 14.354], [5.996, 0.635, 14.368], [1.718, 4.872, 14.378], [7.469, 7.017, 14.41], [6.752, 3.906, 14.392], [2.513, 8.148, 14.406], [3.137, 11.354, 14.402], [4.447, 6.01, 14.428], [0.258, 10.247, 14.464], [3.894, 2.711, 14.494], [0.542, 3.509, 15.619], [7.653, 0.266, 15.635], [4.12, 7.783, 15.628], [6.958, 8.836, 15.65], [4.815, 10.981, 15.649], [6.25, 5.646, 15.678], [1.276, 6.701, 15.732], [2.66, 1.362, 15.708], [3.39, 4.541, 15.706], [1.962, 9.906, 15.713], [5.544, 2.427, 15.758], [0.913, 1.722, 16.306], [5.231, 9.202, 16.303], [5.941, 0.643, 16.339], [1.665, 4.92, 16.345], [4.513, 6.006, 16.317], [7.372, 7.076, 16.339], [6.678, 3.873, 16.355], [0.229, 10.271, 16.352], [2.409, 8.139, 16.363], [3.092, 11.345, 16.348], [3.804, 2.79, 16.39], [0.652, 8.499, 16.986], [5.628, 7.436, 16.972], [2.789, 6.359, 16.996], [1.345, 11.717, 16.97], [6.337, 10.635, 16.977], [3.513, 9.579, 16.974], [2.049, 3.144, 16.99], [7.05, 2.09, 16.99], [4.207, 1.012, 16.993], [7.779, 5.306, 16.983], [4.926, 4.239, 16.994], [0.15, 10.289, 18.248], [5.148, 9.221, 18.226], [2.286, 8.15, 18.255], [0.863, 1.744, 18.23], [5.85, 0.669, 18.243], [2.997, 11.365, 18.244], [1.578, 4.948, 18.252], [6.56, 3.883, 18.254], [3.709, 2.815, 18.273], [7.281, 7.086, 18.244], [4.433, 6.019, 18.238], [1.262, 11.734, 18.887], [6.261, 10.654, 18.892], [3.411, 9.59, 18.876], [1.978, 3.178, 18.912], [6.973, 2.108, 18.889], [4.113, 1.042, 18.892], [2.704, 6.38, 18.895], [7.681, 5.318, 18.892], [4.824, 4.254, 18.905], [0.548, 8.519, 18.903], [5.549, 7.451, 18.894], [1.677, 9.96, 19.52], [6.66, 8.885, 19.565], [3.815, 7.822, 19.529], [2.38, 1.404, 19.552], [7.374, 0.336, 19.532], [4.525, 11.026, 19.519], [3.093, 4.617, 19.577], [0.242, 3.548, 19.54], [5.237, 2.477, 19.523], [0.964, 6.745, 19.538], [5.95, 5.683, 19.549], [1.195, 11.766, 20.792], [6.186, 10.677, 20.811], [3.311, 9.613, 20.788], [1.904, 3.213, 20.833], [6.872, 2.126, 20.802], [4.014, 1.05, 20.793], [2.603, 6.397, 20.817], [7.582, 5.332, 20.8], [4.731, 4.283, 20.805], [0.456, 8.54, 20.806], [5.47, 7.49, 20.815]]}}, {"contact_face": "(001)", "contact_strains_percent": [-3.0, -3.0], "area_angstrom2": 76.9, "formula": "H80Ge39Si43Ti51", "electron_barrier_eV": 0.44, "hole_barrier_eV": 0.6, "interface_energy_J_per_m2": 1.21, "rough_electron_barriers_at_the_semiconductors_upper_and_lower_faces_from_the_field_in_its_middle_eV": [0.34, 0.53], "depth_of_the_deepest_atom_whose_bonding_differs_from_the_bulks_angstrom": 5.6, "k_mesh": [4, 4, 1], "largest_force_eV_per_angstrom": 0.055, "relaxation_settled": true, "thickest_mixed_layer_angstrom": 1.7, "contact_atoms": 131, "contact_atoms_over_3.6_angstrom_from_the_semiconductors": 77, "structure_from_the_learned_potential": {"lattice_angstrom": [[3.921, 7.841, 0.0], [-7.841, 3.921, 0.0], [2.582, 1.377, 35.49]], "species": ["Ti", "Ti", "Ti", "Ti", "Ti", "Ti", "Ti", "Ti", "H", "H", "H", "H", "H", "H", "H", "H", "H", "H", "H", "H", "H", "H", "H", "H", "Ti", "Ti", "Ti", "Ti", "Ti", "Ti", "Ti", "Ti", "Si", "Si", "Si", "Si", "Ge", "Ge", "Ge", "Ti", "Ge", "Si", "Si", "Si", "Si", "Si", "Ge", "Ge", "Ge", "Ge", "Ge", "Si", "Si", "Si", "Si", "Si", "Ge", "Ge", "Ge", "Ge", "Ge", "Si", "Si", "Si", "Si", "Si", "Ge", "Ge", "Ge", "Ge", "Ge", "Si", "Si", "Si", "Si", "Si", "Ge", "Ge", "Ge", "Ge", "Ge", "Si", "Si", "Si", "Si", "Si", "Ge", "Ge", "Ge", "Ge", "Ge", "Si", "Si", "Si", "Si", "Si", "Si", "Ge", "Ge", "Ge", "Ge", "Ge", "Si", "Si", "Ge", "Si", "Si", "Ge", "Ti", "Ge", "Ti", "Ge", "Ge", "Si", "Si", "Si", "Si", "Ti", "Ti", "Ti", "Ti", "Ti", "Ti", "Ti", "Ti", "H", "H", "H", "H", "H", "H", "H", "H", "H", "H", "H", "H", "H", "H", "H", "H", "Ti", "Ti", "Ti", "Ti", "Ti", "Ti", "Ti", "Ti", "H", "H", "H", "H", "H", "H", "H", "H", "H", "H", "H", "H", "H", "H", "H", "H", "Ti", "Ti", "Ti", "Ti", "Ti", "Ti", "Ti", "Ti", "H", "H", "H", "H", "H", "H", "H", "H", "H", "H", "H", "H", "H", "H", "H", "H", "Ti", "Ti", "Ti", "Ti", "Ti", "Ti", "Ti", "Ti", "H", "H", "H", "H", "H", "H", "H", "H", "H", "H", "H", "H", "H", "H", "H", "H"], "cartesian_positions_angstrom": [[1.949, 7.639, -14.944], [-1.92, 9.526, -14.891], [-4.87, 8.523, -14.911], [-6.768, 4.703, -14.847], [-2.94, 2.726, -14.858], [-1.038, 6.588, -14.846], [0.022, 3.685, -14.845], [-3.906, 5.652, -14.784], [2.465, 6.136, -13.918], [-0.497, 0.308, -13.863], [0.477, 7.113, -13.822], [-6.228, 3.187, -13.781], [-3.384, 8.974, -13.778], [-2.47, 1.226, -13.759], [-1.502, 3.289, -13.732], [1.552, 4.105, -13.738], [-4.403, 2.176, -13.709], [-1.545, 8.039, -13.695], [-0.554, 5.142, -13.707], [0.642, 2.273, -13.695], [-3.4, 4.175, -13.671], [-4.413, 7.126, -13.64], [-2.46, 6.158, -13.59], [-5.339, 5.194, -13.594], [-3.896, 10.545, -12.877], [1.046, 5.649, -12.801], [-0.918, 1.788, -12.716], [-0.045, 8.477, -12.624], [-4.81, 3.657, -12.513], [-2.991, 7.639, -12.445], [-2.022, 4.671, -12.445], [-5.788, 6.697, -12.306], [-6.964, 4.402, -11.365], [-2.865, 2.412, -11.214], [0.029, 3.924, -11.258], [-4.792, 9.074, -11.072], [-1.98, 9.562, -11.022], [-0.268, 6.476, -10.617], [-3.872, 5.693, -10.697], [2.208, 7.821, -10.68], [-0.093, 2.048, -9.821], [1.802, 5.77, -9.14], [-2.059, 5.923, -9.126], [-5.672, 5.837, -9.059], [-2.886, 1.958, -8.898], [-1.368, 9.773, -8.755], [1.931, 7.8, -7.699], [-2.003, 3.92, -7.706], [-5.851, 7.808, -7.639], [-5.823, 3.937, -7.593], [-1.987, 7.797, -7.591], [-0.006, 7.79, -6.245], [-3.887, 3.955, -6.21], [-3.928, 7.86, -6.224], [-0.011, 0.018, -6.289], [-0.022, 3.898, -6.293], [-3.921, 1.96, -4.852], [-3.921, 5.881, -4.852], [-3.921, 9.802, -4.852], [0.0, 1.96, -4.852], [0.0, 5.881, -4.852], [1.96, 5.881, -3.465], [-1.96, 1.96, -3.465], [-1.96, 5.881, -3.465], [-1.96, 9.802, -3.465], [-5.881, 5.881, -3.465], [1.96, 7.841, -2.079], [-1.96, 3.921, -2.079], [-1.96, 7.841, -2.079], [-5.881, 3.921, -2.079], [1.96, 3.921, -2.079], [-3.921, 7.841, -0.693], [0.0, 0.0, -0.693], [0.0, 3.921, -0.693], [0.0, 7.841, -0.693], [-3.921, 3.921, -0.693], [-3.921, 9.802, 0.693], [0.0, 1.96, 0.693], [0.0, 5.881, 0.693], [-3.921, 1.96, 0.693], [-3.921, 5.881, 0.693], [-1.96, 5.881, 2.079], [-1.96, 9.802, 2.079], [-5.881, 5.881, 2.079], [1.96, 5.881, 2.079], [-1.96, 1.96, 2.079], [-1.96, 7.841, 3.465], [-5.881, 3.921, 3.465], [1.96, 3.921, 3.465], [1.96, 7.841, 3.465], [-1.96, 3.921, 3.465], [0.0, 3.921, 4.852], [0.0, 7.841, 4.852], [-3.921, 3.921, 4.852], [-3.921, 7.841, 4.852], [0.0, 0.0, 4.852], [1.767, 5.678, 7.388], [-0.176, 5.836, 6.147], [-3.905, 2.001, 6.276], [-3.96, 5.878, 6.346], [-3.933, 9.812, 6.181], [0.128, 1.966, 6.29], [-1.84, 1.988, 7.607], [-2.0, 10.176, 7.651], [1.979, 7.704, 8.676], [-1.969, 5.702, 7.74], [-5.85, 5.924, 7.949], [-1.744, 7.959, 8.418], [-4.275, 8.914, 8.861], [-5.495, 4.057, 9.602], [0.254, 6.076, 9.653], [1.515, 3.468, 9.836], [-1.508, 2.478, 9.936], [-2.207, 5.086, 10.145], [3.789, 7.156, 10.105], [-0.5, 8.639, 10.396], [-2.919, 7.825, 10.56], [0.591, 1.303, 11.505], [-4.315, 5.984, 11.522], [-2.31, 9.991, 11.707], [-3.475, 3.106, 11.473], [-0.32, 4.064, 11.641], [2.707, 5.081, 11.556], [1.674, 8.032, 11.507], [-1.249, 6.824, 12.034], [-5.779, 5.57, 12.693], [-2.845, 11.557, 12.706], [-0.854, 10.468, 12.797], [-3.841, 4.547, 12.709], [0.137, 2.625, 12.773], [-3.762, 9.477, 12.83], [-4.746, 7.478, 12.729], [-1.914, 3.54, 12.69], [1.1, 9.494, 12.686], [-2.912, 6.417, 12.845], [-1.814, 8.484, 12.879], [3.101, 8.549, 12.703], [1.204, 4.558, 12.736], [2.145, 6.556, 12.716], [-0.77, 5.325, 12.979], [0.291, 7.519, 12.853], [-5.303, 4.11, 13.872], [1.624, 3.084, 13.898], [-3.312, 7.968, 13.938], [3.58, 7.074, 13.895], [-1.351, 2.118, 13.867], [-0.316, 8.996, 13.921], [-2.365, 4.956, 13.928], [0.722, 5.999, 13.925], [-5.756, 5.551, 15.031], [-0.857, 10.47, 15.006], [-1.815, 3.539, 15.041], [3.08, 8.519, 15.02], [-3.781, 9.483, 15.008], [-2.806, 6.479, 15.026], [0.167, 7.487, 15.017], [1.141, 4.527, 15.042], [-4.77, 7.492, 15.038], [-3.84, 4.542, 15.033], [-0.828, 5.506, 15.016], [0.134, 2.596, 15.008], [-2.806, 11.445, 15.035], [-1.813, 8.482, 15.026], [1.139, 9.471, 15.027], [2.154, 6.541, 15.037], [-0.348, 4.06, 16.143], [0.624, 1.145, 16.155], [-4.276, 6.025, 16.151], [-3.306, 3.087, 16.144], [1.617, 7.998, 16.14], [2.606, 5.054, 16.148], [-2.313, 9.958, 16.133], [-1.323, 6.993, 16.119], [0.145, 2.608, 17.281], [-2.798, 11.428, 17.272], [-3.77, 4.562, 17.273], [1.114, 9.458, 17.262], [2.097, 6.521, 17.266], [-4.749, 7.503, 17.27], [-1.817, 8.471, 17.243], [-0.834, 5.535, 17.26], [1.125, 4.569, 17.267], [-5.742, 5.55, 17.282], [-2.79, 6.515, 17.26], [-1.825, 3.583, 17.266], [3.08, 8.482, 17.273], [-3.769, 9.46, 17.271], [-0.847, 10.44, 17.269], [0.143, 7.492, 17.252], [-2.296, 5.061, 18.396], [-1.342, 2.111, 18.386], [1.625, 3.114, 18.398], [-5.238, 4.08, 18.395], [-0.356, 8.953, 18.373], [0.622, 6.034, 18.392], [3.563, 7.006, 18.39], [-3.274, 7.982, 18.387], [-1.806, 3.588, 19.504], [3.034, 8.468, 19.5], [-5.693, 5.571, 19.504], [-0.818, 10.431, 19.485], [0.107, 7.488, 19.513], [1.124, 4.58, 19.52], [-3.779, 9.449, 19.496], [-2.742, 6.538, 19.52], [-0.84, 5.573, 19.533], [0.126, 2.652, 19.484], [-4.737, 7.519, 19.52], [-3.756, 4.569, 19.52], [1.112, 9.43, 19.497], [2.089, 6.52, 19.515], [-2.796, 11.415, 19.486], [-1.799, 8.438, 19.504]]}, "structure_relaxed_in_r2scan": {"lattice_angstrom": [[3.921, 7.841, 0.0], [-7.841, 3.921, 0.0], [2.602, 1.397, 35.438]], "species": ["Ti", "Ti", "Ti", "Ti", "Ti", "Ti", "Ti", "Ti", "H", "H", "H", "H", "H", "H", "H", "H", "H", "H", "H", "H", "H", "H", "H", "H", "Ti", "Ti", "Ti", "Ti", "Ti", "Ti", "Ti", "Ti", "Si", "Si", "Si", "Si", "Ge", "Ge", "Ge", "Ti", "Ge", "Si", "Si", "Si", "Si", "Si", "Ge", "Ge", "Ge", "Ge", "Ge", "Si", "Si", "Si", "Si", "Si", "Ge", "Ge", "Ge", "Ge", "Ge", "Si", "Si", "Si", "Si", "Si", "Ge", "Ge", "Ge", "Ge", "Ge", "Si", "Si", "Si", "Si", "Si", "Ge", "Ge", "Ge", "Ge", "Ge", "Si", "Si", "Si", "Si", "Si", "Ge", "Ge", "Ge", "Ge", "Ge", "Si", "Si", "Si", "Si", "Si", "Si", "Ge", "Ge", "Ge", "Ge", "Ge", "Si", "Si", "Ge", "Si", "Si", "Ge", "Ti", "Ge", "Ti", "Ge", "Ge", "Si", "Si", "Si", "Si", "Ti", "Ti", "Ti", "Ti", "Ti", "Ti", "Ti", "Ti", "H", "H", "H", "H", "H", "H", "H", "H", "H", "H", "H", "H", "H", "H", "H", "H", "Ti", "Ti", "Ti", "Ti", "Ti", "Ti", "Ti", "Ti", "H", "H", "H", "H", "H", "H", "H", "H", "H", "H", "H", "H", "H", "H", "H", "H", "Ti", "Ti", "Ti", "Ti", "Ti", "Ti", "Ti", "Ti", "H", "H", "H", "H", "H", "H", "H", "H", "H", "H", "H", "H", "H", "H", "H", "H", "Ti", "Ti", "Ti", "Ti", "Ti", "Ti", "Ti", "Ti", "H", "H", "H", "H", "H", "H", "H", "H", "H", "H", "H", "H", "H", "H", "H", "H"], "cartesian_positions_angstrom": [[1.965, 7.618, -14.886], [-1.904, 9.512, -14.864], [-4.856, 8.513, -14.882], [-6.758, 4.688, -14.828], [-2.929, 2.716, -14.82], [-1.018, 6.581, -14.82], [0.024, 3.683, -14.824], [-3.891, 5.621, -14.78], [2.458, 6.106, -13.844], [-0.464, 0.281, -13.816], [0.5, 7.065, -13.768], [-6.243, 3.164, -13.762], [-3.37, 8.968, -13.767], [-2.435, 1.216, -13.721], [-1.484, 3.258, -13.702], [1.556, 4.104, -13.712], [-4.378, 2.143, -13.678], [-1.514, 8.022, -13.67], [-0.536, 5.144, -13.677], [0.645, 2.251, -13.693], [-3.387, 4.172, -13.652], [-4.411, 7.09, -13.635], [-2.467, 6.14, -13.61], [-5.32, 5.178, -13.602], [-3.888, 10.501, -12.846], [1.044, 5.608, -12.719], [-0.875, 1.778, -12.678], [-0.021, 8.416, -12.579], [-4.793, 3.65, -12.516], [-2.993, 7.594, -12.444], [-2.029, 4.702, -12.437], [-5.795, 6.678, -12.322], [-6.926, 4.342, -11.329], [-2.841, 2.418, -11.184], [0.004, 3.897, -11.21], [-4.78, 9.02, -11.036], [-1.932, 9.532, -11.03], [-0.218, 6.513, -10.569], [-3.864, 5.699, -10.683], [2.232, 7.822, -10.653], [-0.064, 1.994, -9.787], [1.816, 5.749, -9.117], [-2.023, 5.906, -9.114], [-5.643, 5.844, -9.026], [-2.893, 1.971, -8.871], [-1.379, 9.777, -8.743], [1.93, 7.811, -7.71], [-2.001, 3.912, -7.686], [-5.872, 7.797, -7.61], [-5.826, 3.938, -7.576], [-1.998, 7.791, -7.591], [-0.014, 7.786, -6.246], [-3.893, 3.952, -6.197], [-3.932, 7.863, -6.216], [-0.013, 0.024, -6.281], [-0.03, 3.894, -6.268], [-3.921, 1.96, -4.852], [-3.921, 5.881, -4.852], [-3.921, 9.802, -4.852], [0.0, 1.96, -4.852], [0.0, 5.881, -4.852], [1.96, 5.881, -3.465], [-1.96, 1.96, -3.465], [-1.96, 5.881, -3.465], [-1.96, 9.802, -3.465], [-5.881, 5.881, -3.465], [1.96, 7.841, -2.079], [-1.96, 3.921, -2.079], [-1.96, 7.841, -2.079], [-5.881, 3.921, -2.079], [1.96, 3.921, -2.079], [-3.921, 7.841, -0.693], [0.0, 0.0, -0.693], [0.0, 3.921, -0.693], [0.0, 7.841, -0.693], [-3.921, 3.921, -0.693], [-3.921, 9.802, 0.693], [0.0, 1.96, 0.693], [0.0, 5.881, 0.693], [-3.921, 1.96, 0.693], [-3.921, 5.881, 0.693], [-1.96, 5.881, 2.079], [-1.96, 9.802, 2.079], [-5.881, 5.881, 2.079], [1.96, 5.881, 2.079], [-1.96, 1.96, 2.079], [-1.96, 7.841, 3.465], [-5.881, 3.921, 3.465], [1.96, 3.921, 3.465], [1.96, 7.841, 3.465], [-1.96, 3.921, 3.465], [0.0, 3.921, 4.852], [0.0, 7.841, 4.852], [-3.921, 3.921, 4.852], [-3.921, 7.841, 4.852], [0.0, 0.0, 4.852], [1.809, 5.467, 7.343], [-0.179, 5.836, 6.182], [-3.91, 2.01, 6.277], [-3.998, 5.875, 6.337], [-3.93, 9.815, 6.136], [0.111, 1.957, 6.278], [-1.858, 1.919, 7.608], [-1.983, 10.246, 7.636], [2.002, 7.615, 8.597], [-2.019, 5.709, 7.754], [-5.884, 5.863, 7.936], [-1.76, 7.982, 8.395], [-4.102, 9.287, 8.799], [-5.519, 4.124, 9.759], [0.246, 6.042, 9.499], [1.633, 3.554, 9.73], [-1.492, 2.495, 9.902], [-2.233, 5.091, 10.132], [3.703, 7.288, 10.239], [-0.476, 8.615, 10.341], [-3.036, 7.801, 10.475], [0.614, 1.412, 11.523], [-4.306, 5.919, 11.58], [-2.306, 9.967, 11.664], [-3.467, 3.065, 11.462], [-0.275, 4.108, 11.555], [2.75, 5.089, 11.529], [1.639, 8.022, 11.549], [-1.279, 6.834, 11.965], [-5.766, 5.57, 12.72], [-2.795, 11.54, 12.688], [-0.853, 10.437, 12.769], [-3.808, 4.5, 12.726], [0.156, 2.712, 12.763], [-3.742, 9.479, 12.797], [-4.726, 7.478, 12.722], [-1.856, 3.559, 12.674], [1.112, 9.486, 12.697], [-2.87, 6.418, 12.842], [-1.785, 8.472, 12.844], [3.106, 8.577, 12.681], [1.233, 4.572, 12.686], [2.172, 6.545, 12.703], [-0.747, 5.363, 12.895], [0.251, 7.49, 12.822], [-5.271, 4.09, 13.859], [1.658, 3.102, 13.874], [-3.272, 7.966, 13.917], [3.628, 7.083, 13.861], [-1.324, 2.137, 13.83], [-0.31, 8.976, 13.918], [-2.315, 4.956, 13.904], [0.74, 5.996, 13.887], [-5.723, 5.555, 15.004], [-0.824, 10.461, 14.996], [-1.784, 3.548, 15.017], [3.116, 8.524, 14.988], [-3.741, 9.494, 14.984], [-2.778, 6.481, 15.014], [0.195, 7.48, 15.004], [1.172, 4.544, 15.009], [-4.733, 7.49, 15.013], [-3.797, 4.544, 15.007], [-0.795, 5.509, 14.996], [0.165, 2.606, 14.985], [-2.782, 11.454, 15.008], [-1.794, 8.482, 15.024], [1.163, 9.469, 14.997], [2.179, 6.542, 14.99], [-0.307, 4.058, 16.12], [0.651, 1.166, 16.138], [-4.249, 6.023, 16.133], [-3.273, 3.086, 16.119], [1.658, 7.997, 16.108], [2.648, 5.064, 16.107], [-2.286, 9.973, 16.12], [-1.29, 6.984, 16.101], [0.175, 2.618, 17.267], [-2.77, 11.442, 17.248], [-3.743, 4.562, 17.247], [1.151, 9.46, 17.235], [2.135, 6.526, 17.233], [-4.719, 7.513, 17.246], [-1.786, 8.475, 17.221], [-0.801, 5.535, 17.238], [1.165, 4.575, 17.236], [-5.715, 5.564, 17.26], [-2.762, 6.518, 17.239], [-1.792, 3.583, 17.239], [3.108, 8.494, 17.246], [-3.743, 9.471, 17.243], [-0.817, 10.448, 17.244], [0.177, 7.494, 17.223], [-2.264, 5.06, 18.367], [-1.314, 2.12, 18.366], [1.658, 3.133, 18.385], [-5.211, 4.092, 18.37], [-0.323, 8.954, 18.341], [0.66, 6.039, 18.356], [3.594, 7.018, 18.362], [-3.238, 7.994, 18.358], [-1.772, 3.596, 19.482], [3.078, 8.483, 19.481], [-5.675, 5.575, 19.481], [-0.79, 10.435, 19.458], [0.149, 7.494, 19.488], [1.151, 4.594, 19.497], [-3.75, 9.461, 19.473], [-2.725, 6.541, 19.487], [-0.803, 5.567, 19.494], [0.16, 2.645, 19.474], [-4.704, 7.533, 19.493], [-3.729, 4.572, 19.484], [1.141, 9.438, 19.473], [2.117, 6.532, 19.486], [-2.767, 11.426, 19.462], [-1.768, 8.451, 19.48]]}}], "notes_on_the_results": {"notes": ["in 2 of its 4 cells the two crystals have mixed, so the interface isn't abrupt: the barrier there is that of the mixed layer found, and not of the contact's own crystal and face, and the interface energy includes the heat of that reaction, as far as this thin cell and short search let it go", "the search could add or remove atoms at the chemical potentials given, as if from a reservoir, and the interface energy includes what that gained; had the two crystals been their only source, with pure elements left over, the same cells would give 1.77 J/m², or less if those elements reacted in turn", "the learned potential has this contact's own cell up to 6% from r²SCAN's, so its choice of cells, and the strain energy that the interface energy rests on, are less sure"]}, "run_times": ["structure search with the learned potential PET-MAD, 8 runs (130 to 269 atoms): 696 to 1,620 s each on 16 vCPUs (AMD EPYC).", "r²SCAN relaxation in our DFT code, 4 runs (211 to 264 atoms): 429 to 753 s each on 16 vCPUs (AMD EPYC, Intel Xeon).", "r²SCAN single point in our DFT code (211 atoms): 1,256 s on 16 vCPUs (AMD EPYC).", "r²SCAN single point in our DFT code, 2 runs (213 to 217 atoms): 176 to 182 s each on 16 vCPUs (AMD EPYC, Intel Xeon).", "r²SCAN single point in our DFT code (264 atoms): 106 s on 60 vCPUs (Intel Xeon)."]}